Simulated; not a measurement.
{"formula": "Pd6Si2B", "space_group": "P-62m", "property": "Bader charges", "method": {"name": "r²SCAN, with Bader's analysis of the density", "program": "our DFT code", "known_error": "In our tests on over 100 crystals, our DFT code's and VASP's mean charges of an element differed by 0.01 e in the median, and by about 0.3 e at most, in perchlorates, where our DFT code's match a calculation with all the electrons."}, "notes": ["Sites are numbered by element in the order of the structure's list, and are given only where an element's atoms differ by 0.05 e or more.", "A Bader charge is not an oxidation state: in a salt it's usually smaller, and in an alloy it also counts how the atoms share the space.", "Our own script averages the atoms' charges, and gives any maximum of the density on a bond between two like atoms of a non-metal or metalloid to those atoms.", "Electrons between the atoms, as in an electride, count as an atom's unless the density has a maximum there."], "structure": {"cell": {"a": 6.576, "c": 3.166}, "sites": [["Pd", "3f", 0.2445, 0, 0], ["Pd", "3g", 0.5968, 0, 0.5], ["Si", "2c", "1/3", "2/3", 0], ["B", "1b", 0, 0, 0.5]], "relaxed_in": "r²SCAN", "starting_structure": "a calculated one from the Alexandria database"}, "values": {"mean_charges_e": {"Pd": -0.25, "Si": 0.69, "B": 0.1}, "charges_of_unlike_sites_e": {"Pd1": -0.22, "Pd2": -0.27}, "mean_basin_volumes_Å3": {"Pd": 14.9, "Si": 11.0, "B": 7.4}}, "ground_state": {"method": "r²SCAN", "program": "our DFT code", "energy_above_hull_meV_per_atom": 57, "magnetic_order": "none"}, "run_times": {"this_property": ["Our DFT code, r²SCAN single point with Bader charges (9 atoms, 1,024 k-points): 33 s on 4 vCPUs (AMD EPYC)."]}}